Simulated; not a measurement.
{"formula": "Y6SnGe2Se3", "space_group": "C2/m", "property": "electric field gradients and quadrupole couplings", "method": {"name": "r²SCAN+rVV10", "program": "dft", "known_error": "In our tests on 74 crystals, 83 quadrupole couplings of various elements lay typically 10% from the measured ones, and within 25% four times in five, though small ones can be far off."}, "notes": ["The gradients are for atoms at rest. Vzz is the tensor's principal value of largest size. A coupling is the size of eQVzz/h, for the isotope's tabulated quadrupole moment Q (Stone, IAEA, INDC(NDS)-0833, 2021). A site's number counts its element's sites in the structure's order.", "Spin–orbit coupling is left out, which can move the gradients at and beside Sn. In our tests it moved some heavy elements' by next to nothing, and Bi's in Bi₂Se₃ by over half."], "caution": "Some of these results are doubtful; see the notes after them.", "values": {"sites": {"Y1": {"Vzz_1e21_V_per_m2": -1.03, "asymmetry": 0.87}, "Y2": {"Vzz_1e21_V_per_m2": 1.0, "asymmetry": 0.27}, "Y3": {"Vzz_1e21_V_per_m2": 0.89, "asymmetry": 0.18}, "Sn": {"Vzz_1e21_V_per_m2": 6.92, "asymmetry": 0.28}, "Ge": {"Vzz_1e21_V_per_m2": -0.62, "asymmetry": 0.32, "Vzz_axis": "along b", "isotope": "73Ge", "quadrupole_coupling_size_MHz": 2.96, "highest_NQR_line_MHz": 0.49}, "Se1": {"Vzz_1e21_V_per_m2": -3.89, "asymmetry": 0.04}, "Se2": {"Vzz_1e21_V_per_m2": -3.2, "asymmetry": 0.23}}}, "structure": {"cell": {"a": 18.194, "b": 4.141, "c": 8.372, "beta": 103.53}, "sites": [["Y", "4i", 0.1692, 0, 0.0967], ["Y", "4i", 0.1712, 0, 0.5755], ["Y", "4i", 0.496, 0, 0.742], ["Sn", "2a", 0, 0, 0], ["Ge", "4i", 0.3331, 0, 0.6654], ["Se", "2c", 0, 0, 0.5], ["Se", "4i", 0.3339, 0, 0.1676]], "relaxed_in": "r²SCAN+rVV10", "starting_structure": "a calculated one from the Alexandria database"}, "ground_state": {"method": "r²SCAN+rVV10", "program": "dft", "energy_above_hull_meV_per_atom": 46, "magnetic_order": "none"}, "notes_on_the_results": {"notes": ["At Ge, a coarser mesh of k-points changes the gradient by 8%.", "By Löwdin's projections, Ge's p orbital along the axis of Vzz holds 1.13 electrons, and the two across it 1.14 each on average. These counts move charge from anions to cations, so they compare only between sites with like neighbours, and to about 0.03 electron. In our tests an imbalance of under 0.2 electron followed the gradient poorly.", "At Y1, Y2, Y3, Sn, Se1 and Se2, a coarser mesh of k-points may change the gradient by up to a quarter, or by 0.04 × 10²¹ V/m² where it is small.", "Where the asymmetry is near 1, Vzz's sign and axis say little."]}, "run_times": {"this_property": ["r²SCAN+rVV10 single point with electric field gradients, 2 runs (12 atoms): 18 s (288 k-points) and 29 s (600 k-points) on 16 vCPUs (AMD EPYC).", "r²SCAN+rVV10 single point (12 atoms, 288 k-points): 38 s on 16 vCPUs (AMD EPYC).", "Together these used 23 vCPU-minutes."]}}